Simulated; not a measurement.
{"material": "amorphous SiO₂/largely crystalline HfO₂ with an oxide layer of 75% Zr and 25% Sr", "family": "dipole layers between amorphous silica and largely crystalline hafnia", "design": {"dopant": "Sr", "codopant": "Zr", "share": 75}, "added_cations_1e14_per_cm2": {"Sr": 1.81, "Zr": 5.44}, "method": "Learned potentials made this structure. NEP89 quenched the two films, and PET-MAD relaxed them, and then, with every mass set to 25 u, melted the middle of the stack at 5000 K, held it at 3200 K for 4.5 ps, cooled it to 1400 K in 9 ps and then to 100 K, and relaxed it. r²SCAN at 500 eV (PAW, Γ point, dipole correction) then relaxed it for up to 12 steps, towards 0.12 eV/Å. Atoms tagged 0 stayed where the potentials put them, and those tagged 2 moved as one body. The undoped stacks' and crystalline oxides' values were calculated beforehand in the DFT code, with the same PAW files. A threshold shift is the vacuum step of a blank, which is the same stack with a layer of HfO₂, less this stack's.", "check_against_measurements": "This method missed its check: for six elements, differences between mean shifts were 0.32 V off, where 0.25 was allowed and predicting no change gives 0.44. That supports a large change's direction, and not its size. The other quantities are unchecked. Measured with Sr alone, in other stacks: the most negative of five caps of unknown dose (Kirsch et al., Applied Physics Letters, 2008), whose shifts were 0.25 to 0.6 V in size (Sivasubramani et al., VLSI Symposium 2007). No measured shift was compared for Zr.", "limits": "There is no silicon channel, gate metal or fixed charge, and the layer was put at the interface by hand. The potentials have no explicit long-range electrostatics. PET-MAD's energies favour large dipoles more than r²SCAN's do, so it probably exaggerates differences between layers. The slab's free faces can set its gap. The melt's height is fixed by an assumed volume for each oxide, which the added thickness mostly repeats.", "note": "This is one small glass. Its step scatters from glass to glass by 0.6 to 1.2 V, depending on the layer, so only the mean of many is a prediction. A state's shares are as the DFT code divides it among the atoms, and another division would give other shares.", "zero_of_the_shifts": "The blank only adds HfO₂ to HfO₂, which should shift nothing, yet its vacuum step lies 0.26 ± 0.05 V from that of the stack with no layer, for an unknown cause. So the zero of these shifts is unsure by about that much, and those from the blank were mostly more negative than the measured ones.", "threshold_shift_of_all_cells_V": {"mean": -0.429, "standard_error": 0.064, "cells": 127, "mean_from_the_stack_with_no_layer": -0.161}, "r2SCAN": {"vacuum_step_hafnia_less_silica_eV": -0.628, "slab_gap_eV": 3.913, "highest_filled_state_shares": {"O": 0.94, "Si": 0.0, "Hf": 0.05, "Zr": 0.0, "Sr": 0.0}, "lowest_empty_state_shares": {"O": 0.38, "Si": 0.03, "Hf": 0.02, "Zr": 0.54, "Sr": 0.03}, "threshold_shift_V": -1.371, "largest_force_left_eV_per_angstrom": 1.49, "dopants": {"Sr": {"effective_coordination_number": 3.83, "oxygen_bond_angstrom": 2.472, "share_of_its_oxygens_on_Si": 0.5, "share_of_its_oxygens_on_Hf": 0.38}, "Zr": {"effective_coordination_number": 4.95, "oxygen_bond_angstrom": 2.044, "share_of_its_oxygens_on_Si": 0.5, "share_of_its_oxygens_on_Hf": 0.32}}, "Si_O_Si_bridges": 42, "oxygens_on_one_Si": 12, "O_O_bonds": 0}, "HSE06_on_that_structure": {"vacuum_step_hafnia_less_silica_eV": -0.692, "slab_gap_eV": 4.966}, "structure_from_the_learned_potentials": {"cell_angstrom": [10.5, 10.5, 29.0], "elements": "O O O O Si O O Si O O O Si O O Si O O Si O O O O O O O O O O Si O Si O Si O O Si O Si O O O O Si O Si O O Si O O Si Si Si O O Si O O O O O Si Si O Si Si O Si Si Si O O O O O O O O O O O Hf Hf O Hf Hf O O O O O O O O O O O O O Hf O Hf O Hf O O O Hf O O O O Hf O O O O O Hf O Hf O Hf Hf Hf Hf Hf Hf Hf Hf O O O Hf Hf O O Hf O O O Hf O Hf O O Zr O O O O O Zr O O Zr O Sr O O Sr O O Zr Zr Zr", "tags": "1011110101001111001100110100100110001000100101010101011100000001010010011121111122212121112221212222221212111222111122121121111121221222222211121111111111111111111111", "positions_angstrom": [[1.552, 1.995, 9.863], [8.316, 8.392, 5.422], [4.071, 6.701, 11.501], [0.21, 9.741, 12.197], [1.824, 2.702, 11.289], [0.221, 5.866, 12.602], [6.318, 6.711, 5.244], [4.115, 0.943, 12.088], [1.421, 1.264, 5.498], [6.599, 0.6, 10.136], [6.534, 1.057, 5.923], [5.37, 5.598, 5.936], [5.025, 8.922, 10.174], [4.361, 5.076, 9.542], [9.88, 6.702, 11.494], [0.317, 2.88, 11.894], [9.181, 1.003, 5.564], [1.27, 0.757, 8.795], [9.189, 1.161, 10.505], [8.16, 3.147, 11.95], [0.269, 9.429, 5.699], [5.67, 9.144, 5.731], [8.745, 7.534, 12.312], [3.232, 7.41, 9.107], [2.613, 5.385, 7.539], [5.142, 1.987, 12.827], [7.86, 4.992, 8.1], [8.038, 2.604, 7.281], [4.102, 5.048, 11.143], [3.978, 0.631, 5.699], [2.709, 4.539, 6.155], [9.118, 5.956, 10.243], [3.719, 8.003, 10.541], [3.137, 3.019, 6.452], [5.168, 0.045, 7.996], [8.206, 8.943, 8.323], [1.046, 9.922, 9.621], [0.126, 0.5, 6.081], [1.202, 4.577, 5.562], [2.591, 0.856, 7.868], [2.66, 1.746, 12.424], [9.595, 8.329, 7.744], [6.825, 8.054, 6.005], [4.61, 10.093, 12.823], [2.78, 1.459, 6.367], [4.114, 0.846, 10.46], [8.992, 4.563, 5.76], [8.286, 5.105, 15.627], [10.44, 6.802, 5.77], [2.773, 4.056, 11.308], [10.389, 5.257, 6.243], [1.026, 9.078, 10.997], [3.793, 6.082, 8.379], [0.432, 7.624, 10.673], [9.512, 3.532, 9.665], [8.014, 0.072, 10.732], [3.939, 5.173, 5.267], [8.042, 10.459, 7.757], [7.034, 8.044, 7.634], [0.086, 0.824, 7.694], [4.993, 6.322, 7.336], [9.786, 8.22, 6.129], [7.77, 4.099, 6.75], [8.261, 9.148, 9.929], [9.235, 4.966, 8.97], [5.212, 10.463, 9.61], [6.305, 4.276, 6.092], [5.329, 0.082, 6.373], [9.402, 2.693, 11.027], [7.97, 1.132, 6.646], [10.423, 5.112, 7.878], [2.621, 8.874, 11.316], [1.65, 6.99, 19.319], [9.682, 3.366, 20.161], [5.626, 6.987, 23.702], [1.622, 3.591, 19.754], [4.328, 3.414, 20.061], [6.864, 3.689, 19.678], [6.771, 6.542, 19.183], [0.832, 10.256, 17.934], [8.389, 1.736, 21.94], [1.669, 8.732, 23.328], [4.255, 10.484, 22.229], [7.819, 3.774, 16.508], [9.503, 3.486, 22.229], [5.445, 5.22, 19.673], [5.667, 5.23, 21.746], [4.226, 5.194, 18.0], [7.46, 5.05, 14.192], [9.343, 5.214, 18.311], [8.068, 6.982, 23.754], [2.816, 10.483, 23.753], [3.14, 5.234, 21.941], [1.658, 5.008, 17.723], [0.376, 6.985, 23.7], [10.076, 2.253, 17.922], [5.626, 3.483, 23.704], [0.418, 8.732, 21.743], [2.817, 3.483, 23.756], [1.668, 5.233, 23.328], [8.068, 10.483, 23.752], [6.921, 8.732, 23.329], [2.456, 1.584, 18.702], [1.669, 1.731, 23.328], [9.912, 0.037, 20.144], [0.417, 5.234, 21.742], [7.332, 8.873, 18.569], [0.445, 8.853, 19.542], [4.177, 8.412, 18.005], [3.14, 1.735, 21.94], [8.391, 8.733, 21.939], [8.388, 5.234, 21.938], [2.878, 6.731, 17.785], [4.763, 2.379, 17.756], [2.537, 9.853, 16.178], [9.651, 7.104, 20.061], [8.067, 3.485, 23.756], [5.667, 1.725, 21.746], [0.736, 9.073, 16.178], [0.416, 1.724, 21.744], [2.939, 3.476, 18.166], [4.429, 6.932, 20.164], [6.919, 1.732, 23.33], [5.627, 8.534, 19.453], [2.999, 10.25, 18.087], [0.487, 5.283, 19.512], [0.578, 1.68, 19.558], [8.509, 3.382, 18.515], [4.254, 3.484, 22.232], [5.698, 1.925, 19.53], [2.817, 6.983, 23.754], [5.668, 8.731, 21.746], [2.269, 9.568, 19.769], [9.505, 10.484, 22.227], [6.92, 5.233, 23.33], [3.14, 8.733, 21.939], [0.376, 3.485, 23.698], [4.255, 6.985, 22.229], [5.627, 10.484, 23.702], [0.376, 10.484, 23.7], [1.896, 7.16, 16.081], [8.437, 7.211, 18.216], [7.981, 6.492, 16.356], [9.505, 6.984, 22.227], [2.476, 2.795, 16.055], [5.497, 0.484, 15.714], [0.829, 6.013, 14.542], [10.167, 8.113, 17.664], [5.231, 3.53, 15.036], [4.917, 0.017, 19.693], [7.288, 8.933, 14.298], [10.082, 10.364, 15.062], [6.671, 3.411, 13.233], [5.32, 4.614, 12.119], [10.451, 7.85, 14.562], [9.277, 9.208, 13.566], [7.332, 1.881, 14.452], [6.502, 7.011, 12.981], [7.847, 10.384, 12.323], [2.486, 4.869, 14.137], [10.456, 2.19, 15.639], [9.886, 4.819, 15.294], [7.216, 1.7, 18.131], [6.248, 2.176, 16.36], [3.394, 3.207, 14.422], [6.277, 0.093, 13.951]]}, "structure_after_r2SCAN": {"cell_angstrom": [10.5, 10.5, 29.0], "elements": "O O O O Si O O Si O O O Si O O Si O O Si O O O O O O O O O O Si O Si O Si O O Si O Si O O O O Si O Si O O Si O O Si Si Si O O Si O O O O O Si Si O Si Si O Si Si Si O O O O O O O O O O O Hf Hf O Hf Hf O O O O O O O O O O O O O Hf O Hf O Hf O O O Hf O O O O Hf O O O O O Hf O Hf O Hf Hf Hf Hf Hf Hf Hf Hf O O O Hf Hf O O Hf O O O Hf O Hf O O Zr O O O O O Zr O O Zr O Sr O O Sr O O Zr Zr Zr", "tags": "1011110101001111001100110100100110001000100101010101011100000001010010011121111122212121112221212222221212111222111122121121111121221222222211121111111111111111111111", "positions_angstrom": [[1.491, 2.035, 9.804], [8.316, 8.392, 5.422], [3.972, 6.7, 11.492], [0.096, 9.76, 12.118], [1.701, 2.693, 11.249], [0.254, 5.852, 12.632], [6.318, 6.711, 5.244], [3.938, 0.889, 12.008], [1.421, 1.264, 5.498], [6.529, 0.606, 10.117], [6.534, 1.057, 5.923], [5.37, 5.598, 5.936], [4.969, 8.914, 10.171], [4.28, 5.049, 9.552], [9.856, 6.638, 11.549], [0.188, 2.839, 11.839], [9.181, 1.003, 5.564], [1.27, 0.757, 8.795], [9.157, 1.091, 10.385], [8.023, 3.044, 11.69], [0.269, 9.429, 5.699], [5.67, 9.144, 5.731], [8.649, 7.429, 12.308], [3.215, 7.408, 9.088], [2.613, 5.385, 7.539], [4.969, 1.95, 12.68], [7.86, 4.992, 8.1], [8.038, 2.604, 7.281], [3.972, 5.069, 11.141], [3.978, 0.631, 5.699], [2.709, 4.539, 6.155], [9.127, 5.859, 10.291], [3.657, 8.007, 10.536], [3.137, 3.019, 6.452], [5.168, 0.045, 7.996], [8.206, 8.943, 8.323], [1.042, 9.916, 9.599], [0.126, 0.5, 6.081], [1.202, 4.577, 5.562], [2.591, 0.856, 7.868], [2.499, 1.704, 12.343], [9.595, 8.329, 7.744], [6.825, 8.054, 6.005], [4.421, 10.04, 12.737], [2.78, 1.459, 6.367], [3.995, 0.808, 10.38], [8.992, 4.563, 5.76], [8.278, 5.015, 15.325], [10.44, 6.802, 5.77], [2.65, 4.052, 11.358], [10.389, 5.257, 6.243], [0.941, 9.058, 10.968], [3.793, 6.082, 8.379], [0.339, 7.605, 10.665], [9.531, 3.48, 9.542], [7.949, 0.056, 10.676], [3.939, 5.173, 5.267], [8.042, 10.459, 7.757], [7.034, 8.044, 7.634], [0.086, 0.824, 7.694], [4.993, 6.322, 7.336], [9.786, 8.22, 6.129], [7.77, 4.099, 6.75], [8.204, 9.119, 9.919], [9.235, 4.966, 8.97], [5.152, 10.447, 9.6], [6.305, 4.276, 6.092], [5.329, 0.082, 6.373], [9.335, 2.63, 10.875], [7.97, 1.132, 6.646], [10.423, 5.112, 7.878], [2.531, 8.848, 11.298], [1.36, 6.786, 19.309], [9.493, 3.309, 19.715], [5.39, 6.96, 23.237], [1.411, 3.493, 19.262], [4.125, 3.436, 19.629], [6.665, 3.683, 19.225], [6.607, 6.614, 18.83], [0.734, 10.312, 17.664], [8.153, 1.709, 21.475], [1.433, 8.706, 22.863], [4.019, 10.457, 21.764], [7.708, 3.692, 16.138], [9.267, 3.459, 21.764], [5.304, 5.212, 19.219], [5.431, 5.204, 21.281], [4.032, 5.24, 17.647], [7.554, 4.858, 13.85], [9.079, 5.174, 17.89], [7.832, 6.955, 23.289], [2.581, 10.457, 23.288], [2.904, 5.207, 21.476], [1.512, 5.142, 17.365], [0.14, 6.959, 23.235], [9.936, 2.244, 17.432], [5.39, 3.456, 23.239], [0.183, 8.705, 21.278], [2.581, 3.456, 23.291], [1.432, 5.206, 22.863], [7.832, 10.456, 23.287], [6.685, 8.706, 22.864], [2.403, 1.505, 18.349], [1.433, 1.704, 22.863], [9.79, -0.044, 19.703], [0.181, 5.207, 21.277], [7.242, 8.915, 18.076], [0.276, 8.701, 19.128], [4.358, 8.417, 17.383], [2.904, 1.708, 21.475], [8.155, 8.706, 21.474], [8.152, 5.208, 21.473], [2.779, 6.961, 17.873], [4.589, 2.406, 17.354], [2.399, 10.131, 15.695], [9.359, 7.117, 19.603], [7.832, 3.458, 23.291], [5.431, 1.699, 21.281], [0.66, 9.182, 15.919], [0.18, 1.698, 21.279], [2.769, 3.522, 17.749], [4.19, 6.931, 19.648], [6.684, 1.705, 22.865], [5.555, 8.541, 18.953], [3.067, 10.263, 17.522], [0.253, 5.155, 19.078], [0.426, 1.581, 19.029], [8.337, 3.304, 18.114], [4.018, 3.458, 21.767], [5.474, 1.923, 19.135], [2.581, 6.956, 23.289], [5.432, 8.704, 21.281], [2.351, 8.801, 18.71], [9.269, 10.458, 21.762], [6.684, 5.206, 22.865], [2.904, 8.707, 21.474], [0.141, 3.459, 23.233], [4.019, 6.959, 21.764], [5.391, 10.458, 23.237], [0.14, 10.457, 23.235], [1.85, 7.404, 16.052], [8.245, 7.206, 17.783], [7.79, 6.436, 15.899], [9.269, 6.957, 21.762], [2.359, 2.934, 15.64], [5.319, 0.423, 15.538], [0.898, 6.098, 14.624], [10.0, 8.121, 17.308], [5.188, 3.566, 14.783], [4.701, -0.002, 19.229], [7.165, 8.897, 14.214], [9.883, 10.383, 14.874], [6.585, 3.304, 12.999], [5.14, 4.581, 12.131], [10.428, 7.868, 14.412], [9.14, 9.151, 13.453], [7.183, 1.77, 14.212], [6.397, 6.868, 13.238], [7.766, 10.366, 12.253], [2.653, 5.23, 14.022], [10.413, 2.208, 15.142], [9.891, 4.801, 15.134], [7.037, 1.631, 17.815], [6.122, 2.141, 16.06], [3.366, 3.452, 14.08], [6.12, -0.004, 13.803]]}, "run_times": ["melt and quench of 2 cells with the learned potential PET-MAD, 64 runs (166 atoms): 2,000 to 5,212 s each on 4 vCPUs (AMD EPYC, Intel Xeon).", "r²SCAN relaxation, 128 runs (166 atoms): 101 to 847 s each on 16 vCPUs (AMD EPYC, Intel Xeon).", "HSE06 single point, 4 runs (166 atoms): 490 to 643 s each on 16 vCPUs (AMD EPYC)."]}